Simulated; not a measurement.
{"formula": "CsRb2RuCl6", "space_group": "R-3m", "property": "Bader charges", "method": {"name": "r²SCAN+rVV10, with Bader's analysis of the density", "program": "our DFT code", "known_error": "In our tests on over 100 crystals, our DFT code's and VASP's mean charges of an element differed by 0.01 e in the median, and by about 0.3 e at most, in perchlorates, where our DFT code's match a calculation with all the electrons."}, "notes": ["A Bader charge is not an oxidation state: in a salt it's usually smaller, and in an alloy it also counts how the atoms share the space.", "Our own script averages the atoms' charges, and gives any maximum of the density on a bond between two like atoms of a non-metal or metalloid to those atoms.", "The remaining notes are on the crystal's structure and ground state.", "Without a U, the gap in r²SCAN+rVV10 of a compound with moments on an open d shell can be several times too narrow.", "r²SCAN+rVV10 can choose the wrong magnetic order, or give one to a crystal that really has none."], "caution": "The crystal's structure or ground state is in some doubt; see the notes after the results.", "structure": {"cell": {"a": 7.03, "c": 48.883}, "sites": [["Cs", "6c", 0, 0, 0.085], ["Rb", "6c", 0, 0, 0.1887], ["Rb", "6c", 0, 0, 0.3556], ["Ru", "3a", 0, 0, 0], ["Ru", "3b", 0, 0, 0.5], ["Cl", "18h", 0.1578, 0.8422, 0.5285], ["Cl", "18h", 0.1592, 0.8408, 0.9716]], "relaxed_in": "r²SCAN+rVV10", "starting_structure": "a calculated one from the Alexandria database"}, "values": {"mean_charges_e": {"Cs": 0.88, "Rb": 0.87, "Ru": 1.22, "Cl": -0.64}, "mean_basin_volumes_Å3": {"Cs": 37.4, "Rb": 27.5, "Ru": 13.4, "Cl": 30.5}}, "ground_state": {"method": "r²SCAN+rVV10", "program": "our DFT code", "energy_above_hull_meV_per_atom": 63, "magnetic_order": "ferromagnetic", "kind_of_order_is_decided_in_this_method": false}, "notes_on_the_results": {"notes": ["The basins leave out 17% of the cell, where the density is under 0.001 electrons per bohr³.", "The remaining notes are on the crystal's structure and ground state.", "The magnetic order is undecided, since the lowest states are too close to rank with confidence. The spins lie 7.0 Å or more apart and hardly couple, so they would be paramagnetic at all but the lowest temperatures.", "A distortion to a lower symmetry shifts atoms by up to 0.01 Å, which is averaged out in the structure that is given.", "The ground state leaves out spin–orbit coupling, which is strong on Ru, and can change or remove the moments, and with them the order and any gap."]}, "run_times": {"this_property": ["Our DFT code, r²SCAN+rVV10 single point with Bader charges (20 atoms, 64 k-points, spin-polarised): 15 min on 16 vCPUs (Intel Xeon)."]}}